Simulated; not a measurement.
{"title": "Selective deposition: binding and first reactions of HBpin [pinacolborane] on amorphous SiO₂ with 4.1 OH per nm²", "notation": "A star marks what is bound to the surface. pin is pinacolato.", "series": [{"series": "Selective deposition: HBpin [pinacolborane] on each surface", "what_changes": "the surface"}, {"series": "Selective deposition: each inhibitor on amorphous SiO₂ with 4.1 OH per nm²", "what_changes": "the inhibitor"}], "method": {"slab": "The slab was cut from a glass that the learned potential PET-MAD-S 1.6 quenched from the melt, and that r²SCAN+rVV10 relaxed to zero stress. Its lower part is held, and the cut bonds there are capped with H or OH. That potential chose which silanols to condense, and annealed the top, and r²SCAN+rVV10 then chose among several forms. For this record DFT relaxed all but the 34 held atoms of the slab's 101 (Si₂₉H₁₂O₆₀), in a periodic cell of 12.05 by 12.04 Å at 91° (1.45 nm²) that is 30 Å high.", "dft": "Plane-wave PAW DFT, with a cutoff of 540 eV (around which the plane waves fade out), the Γ point alone, Gaussian smearing of 0.01 eV and a dipole correction. Each gas is one molecule in a box, at the same cutoff. Structures were converged on r²SCAN+rVV10's own forces, to 0.03 eV/Å unless a doubt says otherwise, by our optimiser, in which a learned potential only chooses the next point. Each energy is then a single point with a search for lower electronic states, magnetic ones included. The values in HSE06-D3(BJ), optB88-vdW, rev-vdW-DF2 and ωB97M-V are such single points on r²SCAN+rVV10's structures, and not those methods' own minima or saddles.", "search_for_poses": "Poses of the whole molecule were proposed by the learned potential PET-MAD-S 1.6.0 and another learned potential, from 240 starts and by brief heating. DFT relaxed 6 of the lowest. The bound state is the lowest that stayed whole, of those and of the reactions' own starts, and a lower one may exist.", "search_for_reactions": "The sorts of reaction were chosen by rule, from the molecule's groups and the face's sites. Each was searched with the potential PET-MAD (PET-MAD-S 1.6, learned from r²SCAN without spin), with D3(BJ) added, from many docked starts at a few sites of each kind and from the lowest poses, by climbing from half-made bonds and by driving them. A second search with a learned potential proposed further paths. DFT followed the likeliest paths of the likeliest sorts, going by their tops and by how firmly their products are held. A product is its own path's, and a lower one may lie at another site. A saddle has a negative curvature in DFT, and was followed down on both sides. No barrier was searched for between the gas, the bound state and a path's own start. A lower path, or another reaction altogether, may exist.", "warnings": "The optimiser's points go through the program's interface for dynamics, which can warn of a trajectory's energy whenever the search jumps to an unrelated structure. A real change of electronic state at a given structure shows against its single point, and is then listed as a doubt.", "states": "All of these are r²SCAN+rVV10's, unless a key names another method. An atom's number is its place in the cell, and a bonded neighbour is any atom within about 1.3 times the sum of the covalent radii, which at a saddle can be a mere contact. Energies count from the surface before the step, with any arriving gas far away. An imaginary wavenumber is from DFT's curvature along a direction that the optimiser's model gave, so its size is a lower limit. A slab's gap and edges are those of the whole thin slab at its k-points, surface states and underside included, so they aren't the material's own. Where a molecule has no bound empty level, its LUMO is a state of its box. The dipole is the whole cell's, and is positive where its positive end is on top. Lists of vibrations hold the other atoms still, and so can give a smaller imaginary one. Positions are those of the molecule and the atoms that hold it, with the vacuum along +z."}, "known_errors": ["This method's transition states missed our check against measurements: r²SCAN+rVV10 put 18 of 19, mostly of small molecules on silicon and metals, lower against the gas than experiments do, and was off by 0.38 eV on average (76% of their mean size, or 3.7 decades in a rate at 250 °C), and rev-vdW-DF2 by 0.30 eV (59%). A second check judged r²SCAN+rVV10's mean errors by pass marks that we fixed beforehand. Its measurements are mostly of small molecules, and its desorptions mostly of weakly bound ones, near 200 K. The 55 free-energy barriers to desorption from metals were 22% off, mostly too high, which passes, but is no better than guessing one value for all (rev-vdW-DF2 was 30% off, mostly too low, and misses). Without Au and Ag r²SCAN+rVV10's error is 32%, which would miss. The 31 on bare oxides and graphite were 18% off, which passes (rev-vdW-DF2 was 29% off, and misses). The 20 prefactors of desorption were 1.5 decades off, mostly too high, which only just passes, but is no better than guessing one value for all. The 16 free-energy barriers to a first reaction on metals were 26% off, mostly too low, which misses (rev-vdW-DF2 was 26% off, mostly too low, and misses). The 14 free-energy barriers to a layer's decomposition on metals were 51% off, mostly too high, which misses, and is no better than guessing one value for all (rev-vdW-DF2 was 50% off, and misses). The worst was four times too high, in a perfect layer that left its fragments no free site, and 3 more layers gave no value. The 10 chances that a precursor reacts at a collision were 4.2 decades off, too high in 8, which misses, and is no better than guessing one value for all (rev-vdW-DF2 was 4.0 decades off, too high in 8, and misses). About half of those references are our estimates from the dose that saturates a face, whereas the calculation is for its best site. The 12 chances that H₂ or CH₄ reacts at a collision with a metal were 1.6 decades off, too high in 12, which passes (rev-vdW-DF2 was 1.0 decades off, too high in 10, and passes). The 43 full layers' densities were 27% off, which misses. On metals the outcome was right for 42 of 43 molecules that react on heating, and 18 of 27 that leave whole, which misses. Another 5 of its slowest cases hadn't ended. No rate was checked for a precursor of Mo, Ru or Hf, on a native oxide, or for any precursor on a layer.", "In r²SCAN+rVV10, 39 bound states moved by 0.02 eV on average (1% of the binding), and by 0.2 eV at most. The tops of 34 fastest reactions moved by 0.11 eV (11% of the barrier): four were lower by 0.1 to 0.5 eV, and three were higher, the worst by 0.8 and 1.2 eV. Once a slower reaction's top fell by 0.5 eV, which made it the fastest. Both searches share their potentials and their rules for sites, so they can miss the same path.", "Outside the rates, energies are electronic ones, extrapolated to no smearing, with no zero-point, thermal or entropy terms and no spin–orbit coupling. They hold for this slab and coverage, and the slab's size wasn't varied for this case.", "The face is one ideal slab, without steps, defects or impurities other than any that its description names, and it carries one such molecule in each cell.", "These are calculated steps on ideal slabs, and no forecast of whether or where a film grows, even where the methods agree. A rule that we built on such steps called 22 of 50 published cases of selective deposition rightly (44%), where always saying “no selectivity” gets 25.", "The SiO₂ slab isn't in its lowest form. The values here count from the slab as it was prepared, unless they say otherwise."], "doubts": ["This is one patch of 1.5 nm² of one glass, whose sites differ from each other and from other patches'. It has strained small rings, and hollows about 5 Å deep."], "binding": {"value": {"quantity": "adsorption energy, which is negative where it binds. With its sign turned it's the barrier to desorption, if none lies in the way of adsorption", "eV": {"r²SCAN+rVV10": -1.01, "HSE06-D3(BJ)": -1.07, "optB88-vdW": -1.21, "rev-vdW-DF2": -0.98, "ωB97M-V": -1.03}, "agreement": "The slab's 5 methods with dispersion agree on the sign, and span 0.23 eV, or 23% of r²SCAN+rVV10's value."}, "relaxed_poses_above_the_lowest_in_r²SCAN+rVV10_eV": "0.00, 0.00, 0.00, 0.01, 0.21, 0.38. These are the relaxations' own energies, before any search for a lower magnetic state.", "held_by": "2 hydrogen bonds between its O and the face's H", "shortest_distances_Å": {"its O to the face's H": 1.84}, "states": {"the surface alone": {"bonded_neighbours_Å": {"H93": "O92 0.96", "H101": "O100 0.96"}, "bader_charges_e": {"H93": 0.61, "H101": 0.62}, "gap_eV": {"r²SCAN+rVV10": 6.22, "HSE06-D3(BJ)": 7.34}, "band_edges_from_the_vacuum_eV": {"r²SCAN+rVV10": {"highest_filled": -8.15, "lowest_empty": -1.93}, "HSE06-D3(BJ)": {"highest_filled": -9.09, "lowest_empty": -1.75}}, "dipole_e_Å": -0.49}, "the free molecule": {"bonded_neighbours_Å": {"O104": "B102 1.36, C105 1.46"}, "bader_charges_e": {"O104": -1.34}, "homo_lumo_gap_eV": {"r²SCAN+rVV10": 6.58, "HSE06-D3(BJ)": 7.04}}, "the bound molecule": {"bonded_neighbours_Å": {"H93": "O92 0.97", "H101": "O100 0.98", "O104": "B102 1.39, C105 1.49"}, "bader_charges_e": {"H93": 0.63, "H101": 0.66, "O104": -1.34, "sum over the atoms from the gas": 0.05}, "gap_eV": {"r²SCAN+rVV10": 5.66, "HSE06-D3(BJ)": 6.66}, "dipole_e_Å": -0.56}}, "vibrations": {"method": "r²SCAN+rVV10, harmonic, with imaginary wavenumbers written as negative", "moving_atoms": "C6H15BO2", "zero_point_energy_less_the_reactants_eV": 0.05, "wavenumbers_per_cm": [3564, 3388, 3148, 3132, 3119, 3118, 3114, 3110, 3109, 3099, 3037, 3036, 3029, 3026, 2693, 1515, 1504, 1498, 1491, 1481, 1476, 1470, 1465, 1416, 1406, 1395, 1391, 1375, 1296, 1271, 1233, 1188, 1180, 1149, 1102, 1040, 1018, 1009, 971, 960, 946, 945, 931, 908, 881, 833, 756, 730, 666, 626, 579, 534, 517, 506, 447, 388, 369, 358, 326, 319, 301, 287, 276, 254, 242, 127, 67, 58, 52, 38, 29, 20]}, "positions_Å": "O92 -0.71 0.86 15.75; H93 -0.35 1.73 15.98; O100 -0.93 5.27 15.83; H101 -0.21 4.63 16.03; B102 0.49 3.14 18.09; H103 -0.58 3.40 18.53; O104 0.76 3.23 16.73; C105 2.24 3.10 16.60; C106 2.56 2.37 15.32; C107 2.78 4.52 16.56; C108 2.60 2.32 17.90; C109 3.94 2.69 18.49; C110 2.47 0.81 17.75; O111 1.54 2.75 18.83; H112 3.63 2.14 15.28; H113 2.33 3.00 14.47; H114 2.00 1.44 15.24; H115 2.35 5.06 15.72; H116 2.54 5.07 17.48; H117 3.86 4.52 16.43; H118 4.74 2.48 17.77; H119 3.99 3.74 18.76; H120 4.12 2.09 19.38; H121 1.51 0.53 17.31; H122 3.27 0.41 17.13; H123 2.54 0.36 18.73"}, "reactions": [{"sort": "exchange of its H with the face's O–H", "equation": "O–H* + HBpin → O–B(pin)* + H₂", "reacting_bonds": {"where_the_path's_search_began": "at an OH bonded to one Si, with the proton of a neighbour, an OH bonded to one Si", "bonds_to_form": ["H99–H103", "B102–O96"], "bonds_to_break": ["O98–H99", "B102–H103"], "pairs_that_the_search_drew_together": ["H97–O98"], "bonds_free_to_break_or_stay": ["O96–H97"]}, "outcome": "One saddle was found on the path. The product has a lower form, which DFT relaxed from another start, and the way to it wasn't calculated.", "values": [{"quantity": "barrier, from the bound molecule to the highest saddle", "eV": {"r²SCAN+rVV10": 1.24, "HSE06-D3(BJ)": 1.38, "optB88-vdW": 1.47, "rev-vdW-DF2": 1.31, "ωB97M-V": 1.52}, "agreement": "The slab's 5 methods with dispersion span 0.28 eV, or 23% of r²SCAN+rVV10's value."}, {"quantity": "energy of the highest saddle, from the reactants apart", "eV": {"r²SCAN+rVV10": 0.23, "HSE06-D3(BJ)": 0.31, "optB88-vdW": 0.26, "rev-vdW-DF2": 0.33, "ωB97M-V": 0.48}, "agreement": "The slab's 5 methods with dispersion agree on the sign, and span 0.25 eV, or 109% of r²SCAN+rVV10's value."}, {"quantity": "reaction energy with all the products on the surface, from the reactants apart", "eV": {"r²SCAN+rVV10": -1.01, "HSE06-D3(BJ)": -0.94, "optB88-vdW": -1.06, "rev-vdW-DF2": -0.91, "ωB97M-V": -0.99}, "agreement": "The slab's 5 methods with dispersion agree on the sign, and span 0.15 eV, or 15% of r²SCAN+rVV10's value."}, {"quantity": "reaction energy with the by-product in the gas, from the reactants apart", "eV": {"r²SCAN+rVV10": -0.94, "HSE06-D3(BJ)": -0.86, "optB88-vdW": -0.98, "rev-vdW-DF2": -0.84, "ωB97M-V": -0.91}, "agreement": "The slab's 5 methods with dispersion agree on the sign, and span 0.14 eV, or 15% of r²SCAN+rVV10's value."}, {"quantity": "the same, with the product in its settled form", "eV": {"r²SCAN+rVV10": -1.16, "HSE06-D3(BJ)": -0.98, "optB88-vdW": -1.17, "rev-vdW-DF2": -0.97, "ωB97M-V": -1.18}, "agreement": "The slab's 5 methods with dispersion agree on the sign, and span 0.21 eV, or 18% of r²SCAN+rVV10's value."}, {"quantity": "desorption energy of the by-product, which includes the surface's relaxation afterwards, with no barrier searched for", "eV": {"r²SCAN+rVV10": 0.06, "HSE06-D3(BJ)": 0.09, "optB88-vdW": 0.09, "rev-vdW-DF2": 0.07, "ωB97M-V": 0.08}, "agreement": "The slab's 5 methods with dispersion agree on the sign, and span 0.03 eV, about a value near zero."}], "states": [{"state": "the path's start", "is": "a minimum", "energy_eV": -0.24, "lengths_Å": {"H99–H103": 2.11, "B102–O96": 1.65, "O98–H99": 0.96, "B102–H103": 1.21, "H97–O98": 1.55, "O96–H97": 1.01}, "bonded_neighbours_Å": {"O96": "H97 1.01, B102 1.65, Si72 1.67", "H97": "O96 1.01", "O98": "H99 0.96, Si74 1.64", "H99": "O98 0.96", "B102": "H103 1.21, O104 1.43, O111 1.44, O96 1.65", "H103": "B102 1.21"}, "bader_charges_e": {"O96": -1.53, "H97": 0.69, "O98": -1.43, "H99": 0.63, "B102": 2.28, "H103": -0.67, "sum over the atoms from the gas": 0.02}, "gap_eV": {"r²SCAN+rVV10": 5.14, "HSE06-D3(BJ)": 6.15}, "dipole_e_Å": -0.02}, {"state": "the saddle", "is": "a saddle", "energy_eV": 0.23, "lengths_Å": {"H99–H103": 1.06, "B102–O96": 1.48, "O98–H99": 1.15, "B102–H103": 1.35, "H97–O98": 1.04, "O96–H97": 1.46}, "angles_deg": {"O98–H99–H103": 156, "B102–H103–H99": 117, "H103–B102–O96": 104, "H97–O96–B102": 103}, "imaginary_wavenumber_per_cm": 745, "bonded_neighbours_Å": {"O96": "B102 1.48, Si72 1.63", "H97": "O98 1.04", "O98": "H97 1.04, H99 1.15, Si74 1.66", "H99": "O98 1.15", "B102": "H103 1.35, O111 1.43, O104 1.43, O96 1.48", "H103": "B102 1.35"}, "bader_charges_e": {"O96": -1.62, "H97": 0.67, "O98": -1.41, "H99": 0.53, "B102": 2.33, "H103": -0.55}, "gap_eV": {"r²SCAN+rVV10": 5.37, "HSE06-D3(BJ)": 6.37}, "dipole_e_Å": 0.08}, {"state": "the path's end", "is": "a minimum", "energy_eV": -1.01, "lengths_Å": {"H99–H103": 0.75, "B102–O96": 1.37, "O98–H99": 2.69, "B102–H103": 4.23, "H97–O98": 0.97, "O96–H97": 1.75}, "bonded_neighbours_Å": {"O96": "B102 1.37, Si72 1.64", "H97": "O98 0.97", "O98": "H97 0.97, Si74 1.61", "H99": "H103 0.75", "B102": "O111 1.37, O96 1.37, O104 1.37", "H103": "H99 0.75"}, "bader_charges_e": {"O96": -1.66, "H97": 0.63, "O98": -1.47, "H99": 0.03, "B102": 2.42, "H103": -0.03}, "gap_eV": {"r²SCAN+rVV10": 6.33, "HSE06-D3(BJ)": 7.28}, "dipole_e_Å": 0.66}, {"state": "the surface after the step", "is": "a minimum", "lengths_Å": {"B102–O96": 1.37, "H97–O98": 0.97, "O96–H97": 1.75}, "bonded_neighbours_Å": {"O96": "B102 1.37, Si72 1.64", "H97": "O98 0.97", "O98": "H97 0.97, Si74 1.61", "B102": "O111 1.37, O96 1.37, O104 1.37"}, "bader_charges_e": {"O96": -1.66, "H97": 0.63, "O98": -1.47, "B102": 2.42}, "gap_eV": {"r²SCAN+rVV10": 6.29, "HSE06-D3(BJ)": 7.23}, "band_edges_from_the_vacuum_eV": {"r²SCAN+rVV10": {"highest_filled": -6.83, "lowest_empty": -0.54}, "HSE06-D3(BJ)": {"highest_filled": -7.74, "lowest_empty": -0.51}}, "dipole_e_Å": 0.65}, {"state": "the leaving gas", "is": "a molecule of H₂", "lengths_Å": {"H99–H103": 0.74}, "bonded_neighbours_Å": {"H99": "H103 0.74", "H103": "H99 0.74"}, "bader_charges_e": {"H99": 0.0, "H103": 0.0}, "homo_lumo_gap_eV": {"r²SCAN+rVV10": 10.91, "HSE06-D3(BJ)": 11.49}}, {"state": "the settled product", "bonded_neighbours_Å": {"O96": "B102 1.37, Si72 1.65", "H97": "O98 0.96", "O98": "H97 0.96, Si74 1.63", "B102": "O96 1.37, O111 1.37, O104 1.37"}, "bader_charges_e": {"O96": -1.66, "H97": 0.61, "O98": -1.43, "B102": 2.42}, "gap_eV": {"r²SCAN+rVV10": 5.96, "HSE06-D3(BJ)": 6.95}, "dipole_e_Å": 0.22}], "vibrations_at_its_top": {"method": "r²SCAN+rVV10, harmonic, with imaginary wavenumbers written as negative", "moving_atoms": "C6H17BO4", "zero_point_energy_less_the_reactants_eV": -0.08, "wavenumbers_per_cm": [3450, 3245, 3129, 3123, 3119, 3116, 3115, 3111, 3104, 3100, 3037, 3034, 3031, 3029, 2574, 2003, 1676, 1535, 1515, 1505, 1498, 1493, 1482, 1475, 1473, 1464, 1411, 1400, 1389, 1385, 1303, 1281, 1258, 1231, 1210, 1180, 1175, 1169, 1082, 1060, 1034, 1023, 1010, 1004, 1002, 964, 959, 931, 931, 887, 869, 834, 801, 784, 760, 729, 688, 670, 594, 576, 556, 522, 494, 439, 395, 382, 369, 354, 345, 333, 312, 292, 283, 252, 241, 232, 147, 141, 128, 116, 55, 41, 29, -745]}, "positions_Å": {"the saddle": "Si72 8.25 6.53 14.74; Si74 7.39 1.88 14.77; O96 8.13 5.24 15.74; H97 7.41 3.98 15.54; O98 7.16 3.05 15.92; H99 7.59 3.39 16.94; B102 8.22 5.34 17.21; H103 7.93 4.09 17.65; O104 9.51 5.62 17.76; C105 9.40 6.73 18.70; C106 10.27 6.42 19.90; C107 9.89 7.99 18.01; C108 7.86 6.75 19.00; C109 7.29 8.12 19.29; C110 7.45 5.77 20.09; O111 7.29 6.28 17.75; H112 10.13 7.18 20.67; H113 11.32 6.43 19.60; H114 10.04 5.45 20.33; H115 10.91 7.85 17.66; H116 9.27 8.26 17.15; H117 9.89 8.83 18.71; H118 7.76 8.55 20.18; H119 7.45 8.81 18.46; H120 6.22 8.05 19.48; H121 7.87 4.78 19.92; H122 7.78 6.11 21.07; H123 6.36 5.69 20.10", "the surface after the step": "Si72 8.25 6.59 14.72; Si74 7.37 1.90 14.84; O96 8.13 5.37 15.82; H97 7.42 3.78 15.92; O98 7.25 2.86 16.13; B102 8.39 5.65 17.13; O104 9.47 5.14 17.81; C105 9.59 5.96 19.03; C106 10.12 5.07 20.14; C107 10.57 7.07 18.70; C108 8.13 6.46 19.24; C109 8.01 7.83 19.86; C110 7.24 5.45 19.95; O111 7.64 6.54 17.86; H112 10.14 5.62 21.08; H113 11.15 4.77 19.91; H114 9.52 4.18 20.26; H115 11.52 6.65 18.38; H116 10.20 7.72 17.90; H117 10.76 7.70 19.58; H118 8.46 7.83 20.86; H119 8.50 8.59 19.26; H120 6.96 8.10 19.97; H121 7.32 4.46 19.50; H122 7.50 5.38 21.01; H123 6.20 5.77 19.87"}}], "rates": {"about": "Rates are by transition-state theory, from each named method's energies on r²SCAN+rVV10's structures, with a value for each temperature. The spread is the range of the methods' logarithms. rev-vdW-DF2 and optB88-vdW are close kin, so their agreement shows little. Gases are ideal, with their translation, rigid rotation, symmetry number and spin. Calculated vibrations are r²SCAN+rVV10's harmonic ones, of the whole molecule and of the surface's light atoms that it engages. A small imaginary one counts as real, and any under 50 cm⁻¹ is raised to that. Every site is taken to cover 0.2 nm², to match the calculated one, to ignore its neighbours and to trap each molecule that strikes it while it's empty. Desorption follows from that by detailed balance. “At once” marks a constant over kT/h, about 10¹³ s⁻¹, where this theory fails and no spread is given. A reaction's rate is how fast an unreacted site is converted for good, if that were its only reaction. A product can fall back until its by-product leaves, or until a further step uses it up, which is assumed to take a second. Only the time that a site spends unreacted is counted, so a rate can exceed that step's. The rate includes the wait for a molecule, so it can't exceed the collisions, and methods that all reach that limit may still differ on the barrier. Tunnelling, other conformers and a weakly bound molecule's free gliding are left out, so the spread isn't the whole error. These are single steps on an ideal face, and not rates of growth.", "celsius": [150, 250, 350, 450], "gas_pressure_Pa": 10, "log10_collisions_with_a_site_per_second": [4.4, 4.3, 4.3, 4.2], "the_whole_molecule": {"vibrations": "calculated", "entropy_of_adsorption_J_per_mol_K_at_250_C_and_1_bar": -177, "desorption": {"log10_prefactor_per_second_at_250_C": 17.3, "arrhenius_activation_energy_eV_at_250_C": {"r²SCAN+rVV10": 0.9, "rev-vdW-DF2": 0.88, "optB88-vdW": 1.11, "HSE06-D3(BJ)": 0.96, "ωB97M-V": 0.93}, "log10_rate_constant_per_second": {"r²SCAN+rVV10": [6.5, 8.6, 10.0, 11.0], "rev-vdW-DF2": [6.8, 8.9, 10.2, 11.2], "optB88-vdW": [4.1, 6.7, 8.3, 9.6], "HSE06-D3(BJ)": [5.8, 8.0, 9.5, 10.6], "ωB97M-V": [6.2, 8.4, 9.8, 10.8], "spread": [2.7, 2.2, 1.9, 1.6]}}, "log10_share_of_sites_taken_if_it_did_not_react": {"r²SCAN+rVV10": [-2.2, -4.3, -5.7, -6.7], "rev-vdW-DF2": [-2.5, -4.6, -5.9, -6.9], "optB88-vdW": [-0.2, -2.3, -4.1, -5.3], "HSE06-D3(BJ)": [-1.5, -3.7, -5.2, -6.3], "ωB97M-V": [-1.9, -4.1, -5.5, -6.6], "spread": [2.3, 2.3, 1.8, 1.6]}}, "reactions": [{"equation": "O–H* + HBpin → O–B(pin)* + H₂", "vibrations": "calculated", "over_its_transition_state_from_the_bound_molecule": {"log10_prefactor_per_second_at_250_C": 11.2, "arrhenius_activation_energy_eV_at_250_C": {"r²SCAN+rVV10": 1.08, "rev-vdW-DF2": 1.15, "optB88-vdW": 1.32, "HSE06-D3(BJ)": 1.23, "ωB97M-V": 1.36}, "log10_rate_constant_per_second": {"r²SCAN+rVV10": [-1.7, 0.8, 2.5, 3.7], "rev-vdW-DF2": [-2.5, 0.1, 1.9, 3.2], "optB88-vdW": [-4.5, -1.5, 0.6, 2.0], "HSE06-D3(BJ)": [-3.4, -0.6, 1.3, 2.7], "ωB97M-V": [-5.0, -1.9, 0.2, 1.7], "spread": [3.3, 2.7, 2.3, 2.0]}}, "log10_reverse_rate_constant_per_second": {"r²SCAN+rVV10": [-5.0, -2.3, -0.5, 0.8], "rev-vdW-DF2": [-4.9, -2.2, -0.4, 0.9], "optB88-vdW": [-6.0, -3.1, -1.1, 0.2], "HSE06-D3(BJ)": [-5.1, -2.4, -0.6, 0.7], "ωB97M-V": [-7.7, -4.5, -2.3, -0.8], "spread": [2.8, 2.3, 1.9, 1.7]}, "desorption_of_its_by_product": {"log10_prefactor_per_second_at_250_C": 12.8, "log10_rate_constant_per_second": {"r²SCAN+rVV10": ["at once", 13.0, 13.0, 12.9], "rev-vdW-DF2": ["at once", 13.0, 12.9, 12.9], "optB88-vdW": [12.8, 12.8, 12.8, 12.7], "HSE06-D3(BJ)": [12.8, 12.8, 12.8, 12.8], "ωB97M-V": [12.9, 12.9, 12.9, 12.8], "spread": [null, 0.2, 0.2, 0.2]}}, "log10_chance_that_a_colliding_molecule_reacts_before_it_leaves": {"r²SCAN+rVV10": [-8.2, -7.8, -7.6, -7.3], "rev-vdW-DF2": [-9.3, -8.7, -8.3, -8.0], "optB88-vdW": [-8.6, -8.1, -7.8, -7.5], "HSE06-D3(BJ)": [-9.2, -8.6, -8.2, -7.9], "ωB97M-V": [-11.2, -10.2, -9.6, -9.1], "spread": [3.0, 2.4, 2.0, 1.8]}, "log10_rate_per_site_per_second": {"r²SCAN+rVV10": [-3.9, -3.5, -3.3, -3.1], "rev-vdW-DF2": [-5.0, -4.4, -4.0, -3.7], "optB88-vdW": [-4.7, -3.8, -3.5, -3.3], "HSE06-D3(BJ)": [-4.9, -4.3, -3.9, -3.6], "ωB97M-V": [-6.9, -5.9, -5.3, -4.8], "spread": [3.0, 2.4, 2.0, 1.7]}}]}, "run_times": ["placing of the adsorbate's starts, by geometry alone: 6 s on 4 vCPUs (AMD EPYC).", "relaxations with a learned potential, and not DFT, 2 runs (123 atoms): 2 to 37 s each on one shared H100.", "anneals by molecular dynamics, and relaxations with a learned potential, and not DFT, 2 runs (121 to 123 atoms): 45 to 75 s each on one shared H100.", "search for poses with the learned potential PET-MAD-S 1.6.0 and D3 (123 atoms): 1,778 s on 16 vCPUs (AMD EPYC).", "r²SCAN+rVV10 relaxation, with the learned potential PET-MAD choosing the steps, 12 runs (101 to 123 atoms): 36 to 265 s each on 16 vCPUs (AMD EPYC, Intel Xeon).", "r²SCAN+rVV10 single point, with a search for lower electronic states, 10 runs (101 to 123 atoms): 43 to 139 s each on 16 vCPUs (AMD EPYC, Intel Xeon).", "r²SCAN+rVV10 relaxation of a molecule in the DFT code, with the learned potential PET-MAD choosing the steps, 2 runs (2 to 22 atoms): 11 to 32 s each on 8 vCPUs (AMD EPYC).", "r²SCAN+rVV10 single point of a molecule in the DFT code, with a search for lower electronic states, 2 runs (2 to 22 atoms): 18 to 33 s each on 8 vCPUs (AMD EPYC).", "search for the step's paths with the learned potential PET-MAD and D3(BJ) (123 atoms): 1,918 s on 16 vCPUs (Intel Xeon).", "first guesses at the step's saddles with the learned potential PET-MAD and D3(BJ) (123 atoms): 332 s on 16 vCPUs (Intel Xeon).", "searches for saddles and their ends with a learned potential, and not DFT, 3 runs (123 atoms): 44 to 239 s each on one shared H100.", "turning groups about their bonds, with no energies: 3 s on 4 vCPUs (AMD EPYC).", "checks of the proposed structures with the learned potential PET-MAD and D3(BJ) (123 atoms): 807 s on 8 vCPUs (AMD EPYC).", "r²SCAN+rVV10 search for saddles and their ends in the DFT code, with the learned potential PET-MAD choosing the steps (123 atoms): 783 s on 32 vCPUs (AMD EPYC).", "rev-vdW-DF2 single point of a molecule in the DFT code, with a search for lower electronic states, 2 runs (2 to 22 atoms): 10 to 24 s each on 8 vCPUs (AMD EPYC).", "optB88-vdW single point of a molecule in the DFT code, with a search for lower electronic states, 2 runs (2 to 22 atoms): 15 to 23 s each on 8 vCPUs (AMD EPYC).", "HSE06-D3(BJ) single point of a molecule in the DFT code, with a search for lower electronic states (22 atoms): 18 s on one H200.", "ωB97M-V single point of a molecule in the DFT code, with a search for lower electronic states (22 atoms): 22 s on one H200.", "HSE06-D3(BJ) single point of a molecule in the DFT code, with a search for lower electronic states (2 atoms): 10 s on 8 vCPUs (AMD EPYC).", "ωB97M-V single point of a molecule in the DFT code, with a search for lower electronic states (2 atoms): 32 s on 8 vCPUs (AMD EPYC).", "rev-vdW-DF2 single point, with a search for lower electronic states, 3 runs (101 to 123 atoms): 30 to 78 s each on 16 vCPUs (AMD EPYC, Intel Xeon).", "optB88-vdW single point, with a search for lower electronic states, 3 runs (101 to 123 atoms): 28 to 81 s each on 16 vCPUs (AMD EPYC, Intel Xeon).", "HSE06-D3(BJ) single point, with a search for lower electronic states (101 atoms): 16 s on one H200.", "ωB97M-V single point, with a search for lower electronic states (101 atoms): 32 s on one H200.", "rev-vdW-DF2 single points on 4 structures in the DFT code, with a search for lower electronic states (123 atoms): 292 s on 16 vCPUs (Intel Xeon).", "optB88-vdW single points on 4 structures in the DFT code, with a search for lower electronic states (123 atoms): 135 s on 16 vCPUs (AMD EPYC).", "HSE06-D3(BJ) single points on 4 structures in the DFT code, with a search for lower electronic states (123 atoms): 1,004 s on 16 vCPUs (Intel Xeon).", "ωB97M-V single points on 4 structures in the DFT code, with a search for lower electronic states (123 atoms): 2,572 s on 16 vCPUs (AMD EPYC).", "r²SCAN+rVV10 force constants by finite differences in the DFT code, 11 runs (101 to 123 atoms): 94 to 3,014 s each on 16 vCPUs (AMD EPYC, Intel Xeon).", "r²SCAN+rVV10 force constants by finite differences in the DFT code, 2 runs (2 to 22 atoms): 38 to 906 s each on 8 vCPUs (AMD EPYC, Intel Xeon).", "HSE06-D3(BJ) single point, with a search for lower electronic states, 2 runs (121 to 123 atoms): 167 to 348 s each on 16 vCPUs (AMD EPYC, Intel Xeon).", "ωB97M-V single point, with a search for lower electronic states, 2 runs (121 to 123 atoms): 505 to 561 s each on 16 vCPUs (AMD EPYC)."]}